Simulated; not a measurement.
{"formula": "NaSr3Gd(PO4)3F", "space_group": "P-3", "property": "refractive index and optical absorption", "method": {"name": "r²SCAN by independent particles, moved to HSE06's gap, without excitons, local fields, phonons or spin–orbit coupling", "program": "dft", "known_error": "We have no test on magnets, and in our tests on 54 other crystals with direct gaps over 1.2 eV, it missed the refractive index measured below the gap by 3% on average."}, "notes": ["In a magnet one shift for all transitions is crude, and those within an ion's own shell, which colour many such crystals, are missing. r²SCAN misplaces the f levels of Gd, so the transitions from or to them are unreliable.", "The onsets share the error of HSE06's gap. In our tests on 19 crystals other than halides to which it gave over 6 eV, HSE06 missed the measured gap, mostly an edge of absorption, by 0.65 eV on average, and was usually too narrow.", "Coordinates of k are in the reciprocal axes of the conventional cell.", "The remaining notes are on the crystal's structure and ground state.", "The gap in r²SCAN is typically 20 to 30% too narrow, by our tests.", "r²SCAN can choose the wrong magnetic order, or give one to a crystal that really has none."], "caution": "The crystal's structure or ground state is in some doubt; see the notes after the results.", "structure": {"cell": {"a": 9.553, "c": 7.138}, "sites": [["Na", "2d", "1/3", "2/3", 0.0237], ["Sr", "6g", 0.022, 0.2593, 0.2397], ["Gd", "2d", "1/3", "2/3", 0.5239], ["P", "6g", 0.0308, 0.4058, 0.7413], ["O", "6g", 0.0463, 0.3032, 0.8962], ["O", "6g", 0.1058, 0.3799, 0.5608], ["O", "6g", 0.1309, 0.5889, 0.7797], ["O", "6g", 0.1494, 0.6481, 0.2828], ["F", "2c", 0, 0, 0.2893]], "relaxed_in": "r²SCAN", "starting_structure": "a calculated one from the Materials Project"}, "values": {"refractive_index_at_long_wavelengths": 1.61, "electronic_permittivity": 2.6, "refractive_index_at_589_nm": 1.62, "refractive_index_at_589_nm_by_polarisation": {"across c": 1.63, "along c": 1.62}, "birefringence_at_long_wavelengths": 0.01, "birefringence_at_589_nm": 0.01, "abbe_number": 90, "onset_of_direct_absorption_at_1_per_μm_eV": 7.31, "onset_above_band_gap_eV": 0.05, "onset_of_direct_absorption_at_10_per_μm_eV": 9.57, "direct_absorption_at_589_nm_per_μm": 0, "efficiency_of_an_ideal_solar_cell_0.5_μm_thick_by_direct_absorption_percent": 0.0}, "ground_state": {"method": "r²SCAN", "program": "dft", "energy_above_hull_meV_per_atom": 0, "magnetic_order": "ferromagnetic", "kind_of_order_is_decided_in_this_method": false}, "notes_on_the_results": {"notes": ["Every transition is moved up by 2.33 eV, which makes the least direct gap 7.29 eV, as in HSE06. The band gap in HSE06 is 7.26 eV, and without phonons nothing is absorbed between the two.", "The transition across r²SCAN's least direct gap, at a point near k = (0.62, −0.35, 0.18), is weak: its Kane energy 2|p|²/m is 0.07 eV, as a mean over polarisations (0.08 across c and 0.04 along c). Several states lie at each end, and the Kane energy is summed over those at one end. The first transition at that point whose mean Kane energy is 1 eV or more lies 2.54 eV higher.", "Up to 14 eV, the mean ε₂, smoothed by 0.1 eV, has peaks of 0.19 at 7.5 eV and 3.7 at 11.8 eV.", "The remaining notes are on the crystal's structure and ground state.", "The magnetic order is undecided, since the lowest states are too close to rank with confidence."]}, "run_times": {"this_property": ["HSE06 single point with band energies (42 atoms, 9 k-points, bands at 4 k-points, spin-polarised): 96 s on 16 vCPUs (AMD EPYC).", "r²SCAN single point with independent-particle optics (42 atoms, 72 k-points, 334 bands, k·p interpolation between the k-points, spin-polarised): 2.4 min on 16 vCPUs (AMD EPYC).", "r²SCAN single point with independent-particle optics (42 atoms, 72 k-points, 1 k-point for the optics, 132 empty bands, spin-polarised): 96 s on 16 vCPUs (AMD EPYC).", "Together these used 90 vCPU-minutes."]}}